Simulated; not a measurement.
{"step": "N2H4* → 2 NH2*", "covered_by": "Me-amd*, 4 in the cell, or 2.4 a nm²", "abbreviations": {"Me-amd": "N,N'-dimethylacetamidinate, C4H9N2"}, "face": "Ru(10-15)", "about": "Part of a network of reactions for the thermal atomic layer deposition of Ru on itself. The slab was cut from the crystal at rev-vdW-DF2's lattice (a = 2.711, c = 4.276 Å), and is 7.2 Å thick, with its lowest 50% of atoms held. It has narrow (0001) terraces, between steps of both close-packed sorts. In rev-vdW-DF2's tests of this slab with Cl, CO and an adatom, a finer k-mesh than the energies' moved an energy of adsorption by up to 0.01 eV (0.6%), a wider cell (where the site was the same) by 0.01 eV (0.6%), and more held layers by 0.13 eV (7.0%), where the percentages are of those energies' mean size.", "method": "Plane-wave PAW DFT in our DFT code. rev-vdW-DF2 made the structures and vibrations, from starts that learned potentials proposed, and r²SCAN+rVV10, optB88-vdW and RPBE are single points on those structures. optB88-vdW is close kin to rev-vdW-DF2, so their agreement shows little. RPBE has no dispersion, so it binds large fragments too weakly, to the slab and to each other. A star marks what is adsorbed. Energies are electronic, with no zero-point energy unless they say so. PET-MAD ran with D3 dispersion. The slab is Ru100, with its lowest 50 atoms held, in a cell of 1.69 nm² by 25 Å, with a dipole correction. Its k-mesh is 2×2 shifted for structures and 2×2 shifted for energies, which are extrapolated from a Gaussian smearing of 0.2 eV. Each energy had a search for lower electronic states. rev-vdW-DF2's also tested for a magnet, and the other methods have spin only where it found one. In a bond or a structure the slab's atoms are marked (s) and the layer's (l), and z is from the slab's highest atom under the layer alone. Atoms count as bonded within 1.22 times the sum of their covalent radii plus 0.1 Å, and hollows of different stacking aren't told apart. Wavenumbers are with the slab held still, so by the reduced mass the stretch of a bond to one of its atoms is too low, by up to about half where that atom is much the lighter. The layer is held still too, so the stretch of a heavy atom's bond to one of its light atoms can be several times too low. The layer's copies are spectators, and whatever the equation names is added to them. Every structure has that same count, which stay whole on the slab but are arranged anew, and its energy is taken against the layer alone, as its own search arranged it, which needn't be the lowest way. What is added can squeeze the spectators into the rest of a small cell, which can cost more than on a wide face at this coverage. Only a metal atom that is added, bare or in a complex, may bond to spectators, and not if one of its ligands is their like. Any other bond to one counts as another species, and so as another step. Whether such a layer would form, or last at a process's temperature, isn't tested here. Each reactant and product is at its lowest found, in a cell of its own with the whole layer.", "the_layer_alone_in_rev-vdW-DF2": {"copies_by_their_bonds": {"N to 1 Ru (×2)": 4}}, "search": "The learned potential PET-MAD began 18 scans and 40 guesses with the bonds half made, tried tops in 112 further arrangements of the spectators, and refined the lowest. DFT tried 3 of its lowest paths, and a lower one may exist. Moves between sites, of the spectators too, are taken to be faster than the step.", "known_errors": ["Against 15 barriers of small molecules on Ru, Rh, Ir and NiAl, derived from measurements (three are those of functionals that match molecular beams, one of them RPBE), the mean absolute error was 0.41 eV (46% of the mean size) in rev-vdW-DF2, 0.50 (55%) in r²SCAN+rVV10, 0.35 (39%) in optB88-vdW and 0.16 (18%) in RPBE. On average rev-vdW-DF2 put the 7 from the gas 0.56 eV (77%) too low, the 5 splittings on the surface 0.29 eV (31%) too low and the 3 recombinations 0.28 eV (22%) too high. In rev-vdW-DF2, 29 differences between them of over 0.2 eV (0.87 on average) were 58% off, and 86% had the right sign. So rev-vdW-DF2 missed our pass mark (0.2 eV and 25%, with differences under 50% off and 85% right in sign). RPBE met it. Trends between faces are barely tested. No measured case had a halogen, a precursor or a large ligand, or was on Mo or a silicide.", "That check is of clean faces. Among spectators only two values were checked, water's binding among O on Ru and CO's barrier to burning among O on Rh (with 0.44 of a layer, against the measured 0.5), and the mean absolute error was 0.18 eV (20% of the mean size) in rev-vdW-DF2, 0.33 (37%) in r²SCAN+rVV10, 0.18 (21%) in optB88-vdW and 0.27 (30%) in RPBE. These are too few for a pass.", "A lower arrangement may exist. A fragment that is no step's reactant has seldom had such a start.", "Of 161 random states and tops on covered faces, a search twice as long from another seed found one lower by over 0.1 eV for 29 (18%), by 1.12 eV at most, and only a higher one for 25. It found one for 1 of the 2 that had none.", "In 14 random cases with no spin in the narrower cells, VASP's r²SCAN+rVV10 gave the saddles' heights over their two ends within 0.008 eV of this program's on average (1.0% of their mean size), and 0.04 eV at worst."], "outcome": "The top is a saddle that was converged on DFT's forces, with a negative curvature along its mode. DFT relaxations from its two sides gave the structures before and after it. Those could stop at 0.05 eV/Å, so either may be a shelf and no true minimum.", "top_above_the_reactants_eV": {"covered": {"rev-vdW-DF2": 0.35, "r²SCAN+rVV10": 0.43, "optB88-vdW": 0.3, "RPBE": 0.4, "range": "0.13 eV, 35% of their mean size (0.13 eV without RPBE)"}, "clean": {"rev-vdW-DF2": 0.3, "r²SCAN+rVV10": 0.39, "optB88-vdW": 0.26, "RPBE": 0.27}}, "top_above_the_free_molecule_eV": {"covered": {"rev-vdW-DF2": -1.1, "r²SCAN+rVV10": -1.18, "optB88-vdW": -1.15, "RPBE": 0.11, "range": "1.29 eV, 146% of their mean size (0.08 eV without RPBE)", "signs": "differ, but only by RPBE's"}, "clean": {"rev-vdW-DF2": -1.74, "r²SCAN+rVV10": -1.85, "optB88-vdW": -1.74, "RPBE": -0.92}}, "top_above_the_products_eV": {"covered": {"rev-vdW-DF2": 2.38, "r²SCAN+rVV10": 2.65, "optB88-vdW": 2.32, "RPBE": 1.9, "range": "0.75 eV, 32% of their mean size (0.33 eV without RPBE)"}, "clean": {"rev-vdW-DF2": 2.72, "r²SCAN+rVV10": 2.93, "optB88-vdW": 2.72, "RPBE": 2.76}}, "reaction_energy_eV": {"covered": {"rev-vdW-DF2": -2.03, "r²SCAN+rVV10": -2.22, "optB88-vdW": -2.02, "RPBE": -1.5, "range": "0.72 eV, 37% of their mean size (0.20 eV without RPBE)", "signs": "agree"}, "clean": {"rev-vdW-DF2": -2.42, "r²SCAN+rVV10": -2.54, "optB88-vdW": -2.46, "RPBE": -2.49}}, "rise_of_the_top_from_the_clean_face_eV": {"rev-vdW-DF2": 0.64, "r²SCAN+rVV10": 0.67, "optB88-vdW": 0.59, "RPBE": 1.03, "range": "0.44 eV, 60% of their mean size (0.08 eV without RPBE)", "signs": "agree"}, "rates": {"about": "By transition-state theory, at kT/h over the highest in free energy of the top and the two sides, with no tunnelling, diffusion or count of equivalent paths. Where two fragments meet, a constant is per site, and is to be multiplied by both coverages. The adsorbate's atoms vibrate harmonically on a rigid slab, with imaginary modes and those under 50 cm⁻¹ raised to that, which understates the entropy of what is loosely bound. They leave out the layer's own vibrations and the entropy of its arrangements.", "°C": [200, 300, 400], "forward": {"rev-vdW-DF2_zero_point_change_to_the_top_eV": -0.1, "rev-vdW-DF2_prefactor_over_the_top_at_300_°C_per_s": "7.1e+12", "log10_rate_constant_per_s": {"rev-vdW-DF2": [10.2, 10.7, 11.1], "r²SCAN+rVV10": [9.3, 10.0, 10.5], "optB88-vdW": [10.7, 11.1, 11.4], "RPBE": [9.7, 10.3, 10.7], "range": [1.4, 1.1, 0.9], "range_without_RPBE": [1.4, 1.1, 0.9]}}, "backward": {"rev-vdW-DF2_zero_point_change_to_the_top_eV": 0.01, "rev-vdW-DF2_prefactor_over_the_top_at_300_°C_per_s": "1.2e+12", "log10_rate_constant_per_s": {"rev-vdW-DF2": [-13.3, -8.9, -5.8], "r²SCAN+rVV10": [-16.3, -11.3, -7.9], "optB88-vdW": [-12.7, -8.4, -5.4], "RPBE": [-8.2, -4.7, -2.2], "range": [8.1, 6.6, 5.7], "range_without_RPBE": [3.6, 2.9, 2.5]}}, "from_the_gas": {"about": "Of an ideal gas that is trapped at every collision, and then either leaves or takes this step, on 15 sites a nm². It assumes a free way to where the path begins, which may be a ready hole in the layer, so the real chance may be orders of magnitude lower.", "collisions_per_site_and_s_at_10_Pa": [14000.0, 13000.0, 12000.0], "log10_chance_per_collision_if_the_way_in_is_free": {"rev-vdW-DF2": [0.0, 0.0, 0.0], "r²SCAN+rVV10": [0.0, 0.0, 0.0], "optB88-vdW": [0.0, 0.0, 0.0], "RPBE": [-5.5, -5.2, -5.0], "range": [5.5, 5.2, 5.0], "range_without_RPBE": [0.0, 0.0, 0.0]}}}, "in_rev-vdW-DF2": {"apart": {"N2H4*": "N to 1 Ru (×2)", "NH2*": "N to 2 Ru"}, "along_the_path": {"before": {"eV_against_the_top_on_the_structures_mesh": -0.34, "parting_N1–N4_Å": 1.48, "bonded": "N to 1 Ru (×2)"}, "top": {"eV_against_the_top_on_the_structures_mesh": 0.0, "parting_N1–N4_Å": 1.89, "bonded": "N to 1 Ru (×2)"}, "after": {"eV_against_the_top_on_the_structures_mesh": -1.87, "parting_N1–N4_Å": 4.55, "bonded": "N to 2 Ru (×2)"}}, "at_the_top": {"bonds_to_the_slab_Å": {"N1–Ru(s)": [2.04], "N4–Ru(s)": [2.05]}, "own_bonds_Å": {"N1–H2": 1.03, "N1–H3": 1.03, "N4–H5": 1.03, "N4–H6": 1.03}, "bader_charge_e": -0.13, "bader_charges_e": {"N1": -0.81, "H2": 0.39, "H3": 0.35, "N4": -0.81, "H5": 0.38, "H6": 0.36}, "work_function_eV": {"the_layer_alone": 2.95, "with_it": 2.77}, "wavenumbers_cm-1": "390i 163 192 218 437 459 585 606 783 803 846 852 1401 1426 3268 3285 3399 3409", "to_the_nearest_spectators_Å": ["H6–N(l) 2.34", "H2–C(l) 2.34", "H5–H(l) 3.20"], "structure_Å": "N1 0.00 0.00 1.11; H2 0.70 0.72 1.33; H3 -0.62 -0.19 1.91; N4 1.04 -1.58 1.05; H5 1.99 -1.19 1.15; H6 0.75 -2.10 1.89; Ru(s) -0.78 0.02 -0.77; Ru(s) 0.53 -2.31 -0.79; N(l) -0.44 -4.11 2.01; C(l) 2.49 1.75 2.43; H(l) 4.17 -3.46 1.72"}}, "notes": ["Some of the clean face's values are from a cell of another width."], "doubts": ["The barrier to getting through the layer from the gas has no estimate here, and may be what limits this step."], "run_times": ["a search for a fragment's layers with the learned potential PET-MAD (220 atoms): 7,335 s on 16 vCPUs (AMD EPYC).", "anneals by molecular dynamics, and relaxations with a learned potential, and not DFT (160 atoms): 135 s on one shared H100.", "relaxations with a learned potential, and not DFT (160 atoms): 3 s on one shared H100.", "rev-vdW-DF2 relaxation of a slab in our DFT code, 4 runs (160 atoms): 774 to 1,105 s each on 16 vCPUs (AMD EPYC).", "rev-vdW-DF2 single point on a slab in our DFT code, with a search for lower electronic states, 3 runs (160 to 166 atoms): 194 to 785 s each on 16 vCPUs (AMD EPYC, Intel Xeon).", "a search for a fragment's poses with the learned potential PET-MAD (106 atoms): 258 s on 16 vCPUs (AMD EPYC).", "a search for a step's saddles with the learned potential PET-MAD, 2 runs (106 to 166 atoms): 1,205 to 4,446 s each on 16 vCPUs (AMD EPYC).", "a search for a fragment's poses among spectators with the learned potential PET-MAD (166 atoms): 1,204 s on 16 vCPUs (AMD EPYC).", "rev-vdW-DF2 search for a saddle and its ends in our DFT code, with the learned potential PET-MAD choosing the steps (166 atoms): 2,391 s on 16 vCPUs (AMD EPYC).", "r²SCAN+rVV10 single point on a slab in our DFT code, with a search for lower electronic states, 2 runs (160 to 166 atoms): 316 to 548 s each on 16 vCPUs (AMD EPYC, Intel Xeon).", "optB88-vdW single point on a slab in our DFT code, with a search for lower electronic states, 2 runs (160 to 166 atoms): 80 to 81 s each on 16 vCPUs (AMD EPYC).", "RPBE single point on a slab in our DFT code, with a search for lower electronic states, 2 runs (160 to 166 atoms): 51 to 79 s each on 16 vCPUs (AMD EPYC).", "rev-vdW-DF2 force constants of an adsorbate by finite differences in our DFT code (166 atoms): 1,283 s on 16 vCPUs (AMD EPYC)."]}